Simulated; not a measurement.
{"formula": "AgBS2", "space_group": "R3c", "property": "electric field gradients and quadrupole couplings", "method": {"name": "r²SCAN", "program": "dft", "known_error": "In our tests on 74 crystals, 83 quadrupole couplings of various elements lay typically 10% from the measured ones, and within 25% four times in five, though small ones can be far off."}, "notes": ["The gradients are for atoms at rest. Vzz is the tensor's principal value of largest size. A coupling is the size of eQVzz/h, for the isotope's tabulated quadrupole moment Q (Stone, IAEA, INDC(NDS)-0833, 2021). A site's number counts its element's sites in the structure's order.", "The remaining notes are on the crystal's structure and ground state.", "r²SCAN puts Cu's and Ag's filled d levels too high, so such a compound's gap is typically 0.6 to 1.1 eV too narrow, and can close."], "caution": "The crystal's structure or ground state is in some doubt; see the notes after the results.", "structure": {"cell": {"a": 15.517, "c": 7.322}, "sites": [["Ag", "18b", 0.0131, 0.4686, 0], ["B", "18b", 0.021, 0.1208, 0.6265], ["S", "18b", 0.0429, 0.2461, 0.6417], ["S", "18b", 0.131, 0.0229, 0.1217]], "relaxed_in": "r²SCAN", "starting_structure": "a guess, made by putting other elements into another crystal's structure, and relaxing or resizing it with learned potentials"}, "values": {"sites": {"Ag": {"Vzz_1e21_V_per_m2": 14.9, "asymmetry": 0.38}, "B": {"Vzz_1e21_V_per_m2": 2.44, "asymmetry": 0.17, "Vzz_axis": "along c", "isotope": "11B", "quadrupole_coupling_size_MHz": 2.39, "highest_NQR_line_MHz": 1.2}, "S1": {"Vzz_1e21_V_per_m2": 5.15, "asymmetry": 0.39, "isotope": "33S", "quadrupole_coupling_size_MHz": 8.65, "highest_NQR_line_MHz": 4.43}, "S2": {"Vzz_1e21_V_per_m2": 9.52, "asymmetry": 0.42, "isotope": "33S", "quadrupole_coupling_size_MHz": 16.0, "highest_NQR_line_MHz": 8.23}}}, "ground_state": {"method": "r²SCAN", "program": "dft", "energy_above_hull_meV_per_atom": 0, "magnetic_order": "none"}, "notes_on_the_results": {"notes": ["By Löwdin's projections, B's p orbital along the axis of Vzz holds 0.63 electrons, and the two across it 0.83 each on average. These counts move charge from anions to cations, so they compare only between sites with like neighbours, and to about 0.03 electron. In our tests such counts followed large changes of a gradient, but not always those of about 10%.", "The remaining notes are on the crystal's structure and ground state.", "Only estimates put some other structures of this formula higher, so one may still be lower. They rest partly on stored DFT results in the DFT code's r²SCAN+rVV10, shifted by a fit to the scale of the DFT code's r²SCAN, and partly on a structure that a learned potential relaxed, and DFT didn't."]}, "run_times": {"this_property": ["r²SCAN single point with electric field gradients (24 atoms, 80 k-points): 26 s on 4 vCPUs (AMD EPYC).", "r²SCAN single point (24 atoms, 80 k-points): 31 s on 4 vCPUs (AMD EPYC).", "Together these used 3.8 vCPU-minutes."]}}